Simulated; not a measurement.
{"formula": "RuO2", "space_group": "Pa-3", "property": "the elastic constants, and the bulk, shear and Young's moduli", "method": {"name": "small strains, starting from the crystal as relaxed in RPBE", "program": "our DFT code", "run_in": "RPBE", "as_run": ["Our DFT code strained the relaxed crystal, in RPBE."], "in_general": "The cell is strained slightly along each independent direction, its atoms are relaxed, and the elastic constants are read from the stresses, in the ground state's own method and magnetic order. The moduli are Hill's means for a dense polycrystal at 0 K. They say how a perfect crystal gives at first, and nothing of when it yields or breaks. Our DFT code, VASP or ABINIT gives the forces and stresses, and our own scripts fit the constants to them. Outside our DFT code they also relax the atoms, and they correct VASP's stress for its cutoff."}, "notes": ["Our DFT code strained the relaxed crystal, in RPBE."], "structure": {"cell": {"a": 4.909}, "sites": [["Ru", "4a", 0, 0, 0], ["O", "8c", 0.35, 0.35, 0.35]], "relaxed_in": "RPBE", "starting_structure": "a calculated one from the Materials Project"}, "values": {"bulk_modulus_in_GPa": 260, "shear_modulus_in_GPa": 142, "Young's_modulus_in_GPa": 361}, "notes_on_the_results": {"notes": ["Elastic constants in GPa (atoms relaxed under strains of about 2%): C₁₁ = 434, C₁₂ = 172, C₄₄ = 151.", "A polycrystal, by Hill's mean: bulk modulus 260 GPa, shear modulus 142 GPa, Young's modulus 361 GPa, Poisson's ratio 0.27."]}, "run_times": {"this_calculation": ["Our DFT code, RPBE relaxation in a fixed cell for the elastic constants, 2 runs (12 atoms, 14×14×14 k-mesh): 50 s (4 steps) and 2.2 min (5 steps) on 16 vCPUs."]}}